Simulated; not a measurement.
{"formula": "NaAgCrCl6", "space_group": "C2", "property": "electric field gradients and quadrupole couplings", "method": {"name": "r²SCAN+U (U = 1 eV on Cr)", "program": "dft", "known_error": "In our tests on 74 crystals, none a known magnet or with a U, 83 quadrupole couplings lay typically 10% from the measured ones, but small ones can be far off, and in four salts with nearly degenerate d orbitals Fe's Mössbauer splittings were mostly 1.6 to 3 times too large."}, "notes": ["The gradients are for atoms at rest. Vzz is the tensor's principal value of largest size. A coupling is the size of eQVzz/h, for the isotope's tabulated quadrupole moment Q (Stone, IAEA, INDC(NDS)-0833, 2021). A site's number counts its element's sites in the structure's order.", "The gradients are those of the magnetic state, whose order, uneven filling of the orbitals or slight distortion can give a site a gradient or an asymmetry that the structure's symmetry forbids. Where it makes a site's atoms differ, the largest is given. An NQR line leaves out the hyperfine field of that order, which would split it.", "The remaining notes are on the crystal's structure and ground state.", "r²SCAN+U can choose the wrong magnetic order, or give one to a crystal that really has none."], "caution": "The crystal's structure or ground state is in some doubt; see the notes after the results.", "structure": {"cell": {"a": 6.636, "b": 10.758, "c": 6.085, "beta": 93.45}, "sites": [["Na", "2a", 0, 0, 0], ["Ag", "2b", 0, 0.6672, 0.5], ["Cr", "2b", 0, 0.3293, 0.5], ["Cl", "4c", 0.1357, 0.4918, 0.7333], ["Cl", "4c", 0.1494, 0.1853, 0.74], ["Cl", "4c", 0.2042, 0.8294, 0.7052]], "relaxed_in": "r²SCAN+U (U = 1 eV on Cr)", "starting_structure": "a calculated one from the Alexandria database"}, "values": {"sites": {"Na": {"Vzz_1e21_V_per_m2": -0.187, "asymmetry": 0.05, "isotope": "23Na", "quadrupole_coupling_size_MHz": 0.469, "highest_NQR_line_MHz": 0.235}, "Ag": {"Vzz_1e21_V_per_m2": -12.4, "asymmetry": 0.14}, "Cr": {"Vzz_1e21_V_per_m2": 2.03, "asymmetry": 0.0, "isotope": "53Cr", "quadrupole_coupling_size_MHz": 7.36, "highest_NQR_line_MHz": 3.68}, "Cl1": {"Vzz_1e21_V_per_m2": -13.5, "asymmetry": 0.34, "Vzz_axis": "at 87° to its shortest bond (to Cr)", "isotope": "35Cl", "quadrupole_coupling_size_MHz": 26.6, "highest_NQR_line_MHz": 13.6}, "Cl2": {"Vzz_1e21_V_per_m2": 12.5, "asymmetry": 0.35, "Vzz_axis": "towards a neighbouring Cr", "isotope": "35Cl", "quadrupole_coupling_size_MHz": 24.8, "highest_NQR_line_MHz": 12.6}, "Cl3": {"Vzz_1e21_V_per_m2": -15.2, "asymmetry": 0.43, "Vzz_axis": "at 89° to its shortest bond (to Cr)", "isotope": "35Cl", "quadrupole_coupling_size_MHz": 30.0, "highest_NQR_line_MHz": 15.5}}}, "ground_state": {"method": "r²SCAN+U", "program": "dft", "energy_above_hull_meV_per_atom": 32, "magnetic_order": "antiferromagnetic"}, "notes_on_the_results": {"notes": ["By Löwdin's projections, Cl1's p orbital along the axis of Vzz holds 1.96 electrons, and the two across it 1.76 each on average; Cl2's p orbital along the axis of Vzz holds 1.71 electrons, and the two across it 1.92 each on average; Cl3's p orbital along the axis of Vzz holds 1.97 electrons, and the two across it 1.75 each on average. These counts move charge from anions to cations, so they compare only between sites with like neighbours, and to about 0.03 electron. In our tests such counts followed large changes of a gradient, but not always those of about 10%.", "The remaining notes are on the crystal's structure and ground state.", "The crystal's relaxation began in space group P312 with 9 atoms in the primitive cell, and didn't keep that symmetry.", "Against the structure on which the magnetic orders were first compared, the lowest one's relaxation strains the crystal by up to 5.5% and shifts atoms by up to 0.15 Å.", "The crystal has moments on Ag, which has no U, and in our tests on such compounds the gap in r²SCAN+U was typically a third of HSE06's."]}, "run_times": {"this_property": ["r²SCAN+U single point with electric field gradients (36 atoms, 192 k-points, spin-polarised): 2.6 min on 16 vCPUs (AMD EPYC).", "r²SCAN+U single point (36 atoms, 192 k-points, spin-polarised): 4.0 min on 16 vCPUs (AMD EPYC).", "Together these used 1.8 vCPU-hours."]}}